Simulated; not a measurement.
{"formula": "LaAgZnF6", "space_group": "P4_2nm", "property": "effective masses", "method": {"name": "r²SCAN without spin–orbit coupling or phonons, as the bare bands' conductivity masses, averaged over each edge's carriers at 300 K", "program": "The DFT code and BoltzTraP2 26.3.1", "known_error": "We have no test on bands as narrow as its holes', whose masses depend strongly on the functional, and whose real carriers often hop as small polarons, while in our tests the electrons' masses of 12 semiconductors were 8% off HSE06's."}, "notes": ["A carrier's mass is the harmonic mean over directions.", "The distance to the next band is the least at one k-point, among the states within 0.1 eV of the edge.", "Values are capped at 50 mₑ. A heavier mass is only rough, and the interpolation's noise can make it far too light.", "Coordinates of k are in the reciprocal axes of the conventional cell.", "The remaining notes are on the crystal's structure and ground state.", "r²SCAN puts Cu's and Ag's filled d levels too high, so such a compound's gap is typically 1 to 2 eV too narrow, and can close."], "structure": {"cell": {"a": 5.246, "c": 10.471}, "sites": [["Ag", "2a", 0, 0, 0], ["La", "2a", 0, 0, 0.3271], ["Zn", "2a", 0, 0, 0.6643], ["F", "4c", 0.1789, 0.1789, 0.5143], ["F", "4c", 0.188, 0.188, 0.806], ["F", "4c", 0.2288, 0.2288, 0.1738]], "relaxed_in": "r²SCAN", "starting_structure": "a calculated one from the Alexandria database"}, "values": {"electron_mass_mₑ": 0.58, "electron_masses_by_direction_mₑ": {"in the ab plane": 0.59, "along c": 0.56}, "electron_density_of_states_mass_mₑ": 0.58, "effective_density_of_conduction_states_at_300_K_per_cm3": 1.1e+19, "conduction_bottom_at": "Γ", "distance_to_the_next_conduction_band_eV": 1.12, "hole_mass_mₑ": 5.7, "hole_masses_by_direction_mₑ": {"in the ab plane": 3.8, "along c": "over 50"}, "hole_density_of_states_mass_mₑ": 23, "effective_density_of_valence_states_at_300_K_per_cm3": 2.8e+21, "valence_top_at": "near k = (0.22, 0.22, 0)", "distance_to_the_next_valence_band_eV": 0.0}, "ground_state": {"method": "r²SCAN", "program": "dft", "energy_above_hull_meV_per_atom": 128, "magnetic_order": "none"}, "notes_on_the_results": {"notes": ["Holes, whose edge lies at a point near k = (0.22, 0.22, 0): 3.78 mₑ in the ab plane and over 2400 along c, with a harmonic mean of 5.66. Their density-of-states mass, with all bands and valleys, is 23.1 mₑ. At the edge's own wavevector, the next band lies 0.19 eV lower. Among the states within 0.1 eV of the edge, that vertical distance falls to zero."]}, "run_times": {"this_property": ["r²SCAN single point with band energies (18 atoms, 36 k-points, bands at 30 k-points): 17 s on 4 vCPUs (AMD EPYC).", "r²SCAN single point with band energies, 4 runs (18 atoms, 36 k-points): from 20 s (bands at 252 k-points) to 46 s (bands at 320 k-points) on 16 vCPUs (AMD EPYC), summing to 1.9 min.", "BoltzTraP2, band interpolation and Boltzmann transport (18 atoms, 5 bands, 412 irreducible k-points): 4 s on 4 vCPUs (AMD EPYC).", "Together these used 32 vCPU-minutes."]}}